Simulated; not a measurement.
{"formula": "Ag5ZnGa", "space_group": "P4/mmm", "property": "relaxed structure and formation energy", "method": {"name": "r²SCAN", "program": "dft", "known_error": "On alloys and other crystals with few anions or none in our tests, it missed measured formation enthalpies by 0.05 eV per atom and volumes by 1.5% on average. Its competing phases and elements may have used any of our builds. Put on one zero, their energies agreed within 0.13 meV per atom in nine of ten, but about one magnetic run in fifty ended in another state."}, "notes": ["A learned potential took the relaxation's first steps, and DFT finished it. No distortion of lower symmetry was looked for, except any that an order of spins or orbitals brings, so the crystal may be unstable against one.", "The hull is built from a list of measured and predicted phases of these elements, in the same method. Most of those were relaxed by a learned potential and then loosely by DFT, which in a few left the potential's cell as it was.", "In our tests the cohesive energies of 22 transition metals missed by 0.4 eV per atom on average, and a compound carries its elements' errors in proportion.", "The states at the Fermi level are averaged over about 0.1 eV.", "A label such as Ag1 counts that element's sites, in the structure's order.", "The formation energy is relative to fcc Ag, hcp Zn and α-Ga.", "Our list of phases has no other structure of this formula, so none was compared."], "values": {"formation_energy_eV_per_atom": 0.081, "energy_above_hull_meV_per_atom": 111, "cohesive_energy_eV_per_atom": 2.58, "band_gap_eV": 0.0, "states_at_fermi_level_per_eV_per_atom": 0.35, "unenhanced_sommerfeld_coefficient_mJ_per_K2_per_mol_of_atoms": 0.81, "density_g_per_cm3": 9.1, "volume_Å3_per_atom": 17.59, "magnetic_order": "none", "dimensions_of_bonding": 3, "is_polar": false, "nearest_neighbours_Å": {"Ag–Zn": 2.61, "Ag–Ag": 2.85, "Ag–Ga": 2.85}, "neighbours": {"Ag1": "8 Ag at 2.85 Å and 4 Ga at 2.97 Å [cuboctahedron]", "Ag2": "2 Zn at 2.61 Å, 7 Ag (2 at 2.85, 4 at 2.97 and 1 at 3.10 Å) and 2 Ga at 2.85 Å", "Zn": "8 Ag at 2.61 Å [cube]", "Ga": "12 Ag (8 at 2.85 and 4 at 2.97 Å) [cuboctahedron]"}, "lowest_mixture_of_other_formulas": [{"formula": "Ag4ZnGa", "space_group": "Pnma", "share_of_atoms": 0.857, "formation_energy_eV_per_atom": -0.036, "structure_is_from": "Alexandria"}, {"formula": "Ag", "share_of_atoms": 0.143}], "energy_above_that_mixture_meV_per_atom": 111}, "structure": {"cell": {"a": 4.206, "c": 6.96}, "sites": [["Ag", "1a", 0, 0, 0], ["Ag", "4i", 0, 0.5, 0.277], ["Zn", "1b", 0, 0, 0.5], ["Ga", "1c", 0.5, 0.5, 0]], "relaxed_in": "r²SCAN", "before_relaxation": {"source": "a calculated one from the Alexandria database", "space_group": "P4/mmm", "cell": {"a": 4.246, "c": 7.081}, "sites": [["Ag", "1a", 0, 0, 0], ["Ag", "4i", 0, 0.5, 0.2764], ["Zn", "1b", 0, 0, 0.5], ["Ga", "1c", 0.5, 0.5, 0]]}}, "notes_on_the_results": {"notes": ["No lower state came from starting with parallel spins."]}, "run_times": {"relaxation_and_ground_state": ["The learned potential PET-MAD, first guess at the structure, which DFT may not use (7 atoms): 13 s on 4 vCPUs (AMD EPYC).", "r²SCAN single point, 5 runs (7 atoms): from 11 s (294 k-points, light settings) to 23 s (720 k-points) on 4 vCPUs (Intel Xeon), summing to 88 s.", "r²SCAN relaxation (7 atoms, 294 k-points, 7 steps): 29 s on 4 vCPUs (Intel Xeon).", "r²SCAN relaxation (7 atoms, 720 k-points, 8 steps): 16 s on 16 vCPUs (Intel Xeon).", "r²SCAN single point with band energies (7 atoms, 384 k-points, bands at 186 k-points): 26 s on 4 vCPUs (Intel Xeon).", "Together these used 15 vCPU-minutes."]}}